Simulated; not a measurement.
{"formula": "Y4Ru3Ag", "space_group": "P4/mmm", "property": "relaxed structure and formation energy", "method": {"name": "r²SCAN", "program": "dft", "known_error": "On alloys and other crystals with few anions or none in our tests, it missed measured formation enthalpies by 0.05 eV per atom and volumes by 1.5% on average. Its competing phases and elements may have used any of our builds. Put on one zero, their energies agreed within 0.13 meV per atom in nine of ten, but about one magnetic run in fifty ended in another state."}, "notes": ["A learned potential took the relaxation's first steps, and DFT finished it. No distortion of lower symmetry was looked for, except any that an order of spins or orbitals brings, so the crystal may be unstable against one.", "The hull is built from a list of measured and predicted phases of these elements, in the same method. Most of those were relaxed by a learned potential and then loosely by DFT, which in a few left the potential's cell as it was.", "In our tests the cohesive energies of 22 transition metals missed by 0.4 eV per atom on average, and a compound carries its elements' errors in proportion.", "The states at the Fermi level are averaged over about 0.1 eV.", "A label such as Y1 counts that element's sites, in the structure's order.", "The formation energy is relative to hcp Y (ferromagnetic in r²SCAN, unlike the real metal; the moments lower that metal by about 40 meV per Y atom), hcp Ru and fcc Ag.", "Our list of phases has no other structure of this formula, so none was compared."], "structure": {"cell": {"a": 3.42, "c": 14.106}, "sites": [["Y", "2g", 0, 0, 0.1189], ["Y", "2g", 0, 0, 0.3553], ["Ru", "1c", 0.5, 0.5, 0], ["Ru", "2h", 0.5, 0.5, 0.2439], ["Ag", "1d", 0.5, 0.5, 0.5]], "relaxed_in": "r²SCAN", "before_relaxation": {"source": "a guess, made by putting other elements into another crystal's structure, and relaxing or resizing it with learned potentials", "space_group": "P4/mmm", "cell": {"a": 3.415, "c": 14.119}, "sites": [["Y", "2g", 0, 0, 0.1189], ["Y", "2g", 0, 0, 0.3555], ["Ru", "1c", 0.5, 0.5, 0], ["Ru", "2h", 0.5, 0.5, 0.2438], ["Ag", "1d", 0.5, 0.5, 0.5]]}}, "values": {"formation_energy_eV_per_atom": -0.353, "energy_above_hull_meV_per_atom": 9, "cohesive_energy_eV_per_atom": 5.13, "band_gap_eV": 0.0, "states_at_fermi_level_per_eV_per_atom": 0.47, "unenhanced_sommerfeld_coefficient_mJ_per_K2_per_mol_of_atoms": 1.11, "density_g_per_cm3": 7.71, "volume_Å3_per_atom": 20.63, "magnetic_order": "none", "dimensions_of_bonding": 3, "is_polar": false, "nearest_neighbours_Å": {"Y–Ru": 2.88, "Y–Ag": 3.17}, "neighbours": {"Y1": "8 Ru (4 at 2.94 and 4 at 2.99 Å) and 6 Y (1 at 3.33, 1 at 3.35 and 4 at 3.42 Å)", "Y2": "4 Ru at 2.88 Å, 4 Ag at 3.17 Å and 5 Y (1 at 3.33 and 4 at 3.42 Å)", "Ru1": "8 Y at 2.94 Å and 6 Ru (4 at 3.42 and 2 at 3.44 Å)", "Ru2": "8 Y (4 at 2.88 and 4 at 2.99 Å) and 5 Ru (4 at 3.42 and 1 at 3.44 Å)", "Ag": "8 Y at 3.17 Å and 4 Ag at 3.42 Å"}, "shortest_distances_of_other_pairs_Å": {"Ru–Ag": 3.61}, "lowest_mixture_of_other_formulas": [{"formula": "Y3Ru2Ag", "space_group": "P4/mmm", "share_of_atoms": 0.75, "formation_energy_eV_per_atom": -0.375, "structure_is_from": "Alexandria"}, {"formula": "Y3Ru2", "space_group": "I4/mmm", "share_of_atoms": 0.156, "formation_energy_eV_per_atom": -0.331, "structure_is_by_analogy": true}, {"formula": "YRu2", "space_group": "P6_3/mmc", "share_of_atoms": 0.094, "formation_energy_eV_per_atom": -0.314, "structure_is_from": "the Materials Project"}], "energy_above_that_mixture_meV_per_atom": 9}, "notes_on_the_results": {"notes": ["The relaxed crystal is itself among the listed phases, one built by analogy with a form of Tm₄Ru₃Ag.", "No lower state came from starting with parallel or opposed spins."]}, "run_times": {"relaxation_and_ground_state": ["The learned potential PET-MAD, first guess at the structure, which DFT may not use (8 atoms): 13 s on 4 vCPUs (AMD EPYC).", "r²SCAN single point, 10 runs: from 7 s (8 atoms, 200 k-points, light settings) to 32 s (16 atoms, 100 k-points, spin-polarised, light settings) on 4 vCPUs (AMD EPYC), summing to 2.7 min.", "r²SCAN single point (16 atoms, 128 k-points, spin-polarised, light settings): 22 s on 16 vCPUs (AMD EPYC).", "r²SCAN relaxation (8 atoms, 256 k-points, 4 steps): 18 s on 4 vCPUs (AMD EPYC).", "r²SCAN single point with band energies (8 atoms, 256 k-points, bands at 145 k-points): 17 s on 4 vCPUs (AMD EPYC).", "Together these used 20 vCPU-minutes."]}}